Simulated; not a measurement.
{"formula": "Zr7In", "space_group": "Fm-3m", "property": "optical response and colour of a metal", "method": {"name": "r²SCAN", "program": "dft", "known_error": "In our tests on 21 metals, its reflectance near 633 nm missed the measured one by 4 percentage points in the median, but by 19 to 28 in copper, TiN and AuAl₂, and in an earlier test by 38 in VN."}, "notes": ["The spectrum is that of independent particles, without local fields or spin–orbit coupling. The free electrons' damping isn't calculated, but taken as 0.1 eV. The transitions between bands are smeared by 0.1 eV, and their lifetimes, which would smooth peaks and dips, are left out.", "A reflectance is a flat surface's at normal incidence, and the colour is that of its mirror reflection in daylight. They and ε are means over polarisations. The film is free-standing and has that mean ε, and the sunlight is AM1.5G. The sphere is far smaller than the wavelength, and a value for a range is a mean over photon energy. The dip is the lowest clear local minimum from 390 to 750 nm, and its place is only rough.", "The lowest plasmon is taken as the first energy at which ε₁ rises through zero with an ε₂ under 2, or under 5 if that zero is sharp. The strongest peak of energy loss can lie far higher. Over 8 eV ε₁ often grazes zero, so the plasmon can be many eV wide, and another zero could have counted. Its energy hasn't been tested against measurement."], "structure": {"cell": {"a": 9.025}, "sites": [["Zr", "4a", 0, 0, 0], ["Zr", "24d", 0, 0.25, 0.25], ["In", "4b", 0.5, 0.5, 0.5]], "relaxed_in": "r²SCAN", "starting_structure": "a calculated one from the Alexandria database"}, "values": {"unscreened_plasma_energy_of_free_electrons_eV": 3.8, "lowest_plasmon_eV": 16.0, "interband_onset_eV": null, "reflectance_percent": {"450 nm": 49, "550 nm": 50, "633 nm": 57, "650 nm": 60}, "permittivity_at_633_nm": {"ε1": -5.5, "ε2": 13}, "dip_in_reflectance": {"wavelength_nm": 420, "reflectance_percent": 49}, "interband_ε2": {"0.5 eV": 122, "0.75 eV": 65, "1 eV": 42, "1.25 eV": 32, "1.5 eV": 27, "2 eV": 13, "3 eV": 15, "5 eV": 6.7}, "plasmonic_quality_−ε1/ε2_at_633_nm": 0.42, "colour_CIELAB": {"L*": 77, "a*": 2, "b*": 1, "C*": 2}, "sunlight_absorbed_by_an_opaque_piece_percent": 36, "daylight_through_a_10_nm_film_percent": 29, "absorption_of_a_small_sphere_in_water_um2_per_um3": {"400 to 700 nm": 17, "700 to 1350 nm": 4.5}, "mean_interband_ε2_from_800_to_2500_nm": 52}, "ground_state": {"method": "r²SCAN", "program": "dft", "energy_above_hull_meV_per_atom": 82, "magnetic_order": "none"}, "notes_on_the_results": {"notes": ["The mean ε₁ first rises through zero at 2.40 eV, but with an ε₂ of 16 that is too damped to count as a plasmon. The lowest zero that is sharp, or has little loss, is the plasmon at 16.00 eV.", "The mean ε₂ of the transitions between bands is already over 1 at 0.3 eV, the lowest energy that is looked at, so no onset is given. A clear window, in which it stays under 1 just above the plasmon, is looked for only where the plasmon lies under 5 eV.", "The absorption of a small sphere of it in water has no strong, clear peak between 0.5 and 5 eV, but rises to 80 μm² per μm³ by 5 eV. The sphere's plasmon needs ε₁ near −3.5 and a small ε₂."]}, "run_times": {"this_property": ["r²SCAN single point with independent-particle optics (8 atoms, 7×7×7 k-mesh, 138 bands, k·p interpolation between the k-points): 39 s on 4 vCPUs (AMD EPYC)."]}}